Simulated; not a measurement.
{"material": "C2/m CuAl(001) on I4/mmm In(101)", "family": "joints between two conductors", "design": {"substrate": "In", "film": "CuAl", "fit": 1}, "method": "One abrupt interface between two stoichiometric slabs in vacuum, at 0 K, with the film strained to the substrate. Indices are on the axes of each space group's standard setting. Each crystal was relaxed beforehand in r²SCAN+rVV10 in VASP. The learned potential PET-MAD ranked its faces and endings, and with D3 chose the arrangement, and but for magnetic metals and some other magnets set the film's thinning and inner displacements and each slab's far face, which DFT holds as they are. r²SCAN+rVV10 in our DFT code (PAW, 480 eV, dipole correction) relaxed up to 6 Å on each side of the interface, and the same atoms of each slab alone, for up to three pairs of endings. The values are those of the pair with the highest work of separation less the cost of its two cuts, which is the potential's less what the bare slabs gain in DFT.", "check_against_measurements": {"summary": "The works were compared with published values for 30 pairs. The 6 pairs of solid elements, whose values rest on estimated surface energies, were 0.27 J/m² off (root mean square), but the 24 of a metal on a carbide, nitride or boride, mostly measured as liquid drops and then raised by 28% (the median by which the solid metals' calculated surface energies exceed their liquids' measured surface tensions), were 1.3 J/m² too high on average, and their differences hardly beat predicting none (1.15 against 1.26 J/m²). The work functions of 41 faces, nearly all of elements, were 0.31 eV off, and 0.11 eV too low on average. Works between other compounds, and the distance, are unchecked. About a fifth of the library was added after this comparison: most of its magnets, ordered alloys and semimetals, every crystal of over 24 atoms, and those with Pr, Nd or a noble gas.", "properties": {"work of separation": {"bar": "missed, with an error in a change of 1.18 J/m², against a bar of 0.45 and 1.44 for predicting no change", "least_change_taken_as_resolved": "1.45 J/m²"}, "contact potential": {"bar": "missed, with an error in a change of 0.41 eV, against a bar of 0.30 and 0.82 for predicting no change", "least_change_taken_as_resolved": "0.45 eV"}}}, "warnings": ["Nothing tests how far the two crystals would react in time, or whether this interface could be grown. Other faces, endings or oxygen contents can give very different values."], "caution": "Some of these results are doubtful; see the notes after them.", "substrate": {"formula": "In", "space_group": "I4/mmm", "face": "(101)", "cells_in_the_ending": 1, "outer_planes_before_relaxing": "In, In at 2.7 Å", "bare_work_function_eV": 4.0}, "film": {"formula": "CuAl", "space_group": "C2/m", "face": "(001)", "cells_in_the_ending": 1, "outer_planes_before_relaxing": "Cu₂, Al₂ at 1.4 Å, Al at 1.7 Å, Cu₂ at 3.0 Å", "on_the_relaxed_bare_face": "each element's outermost atom lies at a depth of 0.0 Å for Cu and 1.1 Å for Al", "note": "The lattice lengths are the unstrained crystal's, and the bare levels the strained film's.", "bare_work_function_eV": 4.5}, "fit": "5 cells of CuAl(001) on 13 of In(101), with [150] along [17-1], in 123.9 Å² and 215 atoms; the film is strained by +1.8% and +0.5% in the plane and −0.6% along its normal", "values": {"work_of_separation_J_per_m2": 2.07, "shortest_distance_across_A": 2.58, "contact_potential_eV": 0.51}, "standard_errors": {"contact_potential_eV": 0.16}, "definitions": {"work_of_separation_J_per_m2": "The energy to part the interface into two relaxed slabs, with the film still strained.", "shortest_distance_across_A": "The shortest distance between an atom of the substrate and one of the film.", "contact_potential_eV": "The film's work function less the substrate's, on the bare faces that join.", "standard_errors": "Rough allowances for tied endings, a field in a slab, charge in r²SCAN's bands or a semimetal's gap on the k-mesh. They aren't statistical, and leave out the method's own error."}, "search": ["the learned potential PET-MAD, with D3's dispersion, relaxed 48 placings of 3 pairs of endings, and has a work of separation of 2.15 J/m² for this one", "CuAl ends, before relaxing and in one cell of its face, in Cu₂, Al₂ at 1.4 Å, Al at 1.7 Å, Cu₂ at 3.0 Å"], "other_endings": ["in the same DFT with CuAl ending in Cu₂, CuAl₂ at 1.3 Å, Cu₂ at 2.7 Å, which ranks 0.11 J/m² behind: contact potential +0.82 eV and work of separation 2.06 J/m², with a bare work function of 4.82 eV for CuAl and Cu–In nearest across (its joined cell's furthest atom, of In, moved 1.60 Å; less sure, for a rearranged joined cell)", "in the same DFT with CuAl ending in CuAl₂, Cu₂ at 1.3 Å, Al₂ at 2.7 Å, which ranks 0.64 J/m² behind: contact potential +0.08 eV and work of separation 1.43 J/m², with a bare work function of 4.08 eV for CuAl and Cu–In nearest across (its joined cell's furthest atom, of In, moved 0.79 Å)", "another pair of endings ties with the first, in this ranking or in the potential's alone, so its values could have come first"], "bonding": "shortest distance across 2.58 Å (Cu–In, the film's atom first); contacts within 1.17 times their covalent radii and 0.7 Å of both atoms' shortest: Cu–In 26.6 per nm² at 2.58–3.12 Å, Al–In 4.0 per nm² at 2.88–2.94 Å", "structure": {"cell_A": [[-11.574, 2.882, 0.0], [-8.267, -8.646, 0.0], [0.0, 0.0, 40.96]], "symbols": "In In In In In In In In In In In In In In In In In In In In In In In In In In In In In In In In In In In In In In In In In In In In In In In In In In In In In In In In In In In In In In In In In Al Cu Al Cu Cu Al Al Al Cu Cu Al Cu Al Cu Cu Al Al Al Cu Cu Al Cu Al Cu Cu Al Al Al Cu Cu Al Cu Al Cu Cu Al Al Al Cu Cu Al Cu Al Cu Cu Al Al Al Cu Cu Al Cu Al Cu Cu Al Al Al Cu Cu Al Cu Al Cu Cu Al Al Al Cu Cu Al Cu Al Cu Cu Al Al Al Cu Cu Al Cu Al Cu Cu Al Al Al Cu Cu Al Cu Al Cu Cu Al Al Al Cu Cu Al Cu Al Cu Cu Al Al Al Cu Cu Al Cu Al Cu Cu Al Al Al Cu Cu Al Cu Al Cu Cu Al Al Al Cu Cu Al Cu Al Cu Cu Al Al Al Cu Cu Al Cu Al Cu Cu Al Al Al Cu Cu", "substrate_atoms": 65, "positions_from_the_learned_potential_A": [[-14.88, -4.71, 6.57], [-13.23, -5.7, 9.27], [-13.23, -3.79, 11.91], [-14.97, -4.85, 14.62], [-15.33, -5.86, 17.58], [-13.23, -1.83, 6.57], [-11.57, -2.82, 9.27], [-11.57, -0.91, 11.91], [-13.15, -1.75, 14.45], [-14.24, -2.92, 16.95], [-11.57, 1.05, 6.57], [-9.92, 0.06, 9.27], [-9.92, 1.97, 11.91], [-11.58, 1.02, 14.65], [-12.16, 1.19, 17.61], [-11.57, -4.71, 6.57], [-9.92, -5.7, 9.27], [-9.92, -3.79, 11.91], [-11.69, -4.81, 14.55], [-12.0, -4.98, 17.57], [-9.92, -1.83, 6.57], [-8.27, -2.82, 9.27], [-8.27, -0.91, 11.91], [-9.83, -1.91, 14.44], [-10.97, -2.14, 17.08], [-8.27, 1.05, 6.57], [-6.61, 0.06, 9.27], [-14.88, -6.68, 11.91], [-8.31, 1.0, 14.63], [-9.12, 0.39, 17.46], [-8.27, -4.71, 6.57], [-6.61, -5.7, 9.27], [-6.61, -3.79, 11.91], [-8.39, -4.83, 14.62], [-8.58, -3.97, 17.58], [-6.61, -1.83, 6.57], [-4.96, -2.82, 9.27], [-4.96, -0.91, 11.91], [-6.66, -1.91, 14.54], [-6.44, -1.75, 17.47], [-4.96, 1.05, 6.57], [-3.31, 0.06, 9.27], [-11.57, -6.68, 11.91], [-5.04, 0.93, 14.38], [-4.79, 0.88, 17.21], [-4.96, -4.71, 6.57], [-14.88, -2.82, 9.27], [-14.88, -0.91, 11.91], [-5.07, -4.79, 14.54], [-5.59, -4.81, 17.48], [-3.31, -1.83, 6.57], [-13.23, 0.06, 9.27], [-1.65, -0.91, 11.91], [-3.4, -1.99, 14.71], [-3.39, -2.47, 17.67], [-9.92, -7.6, 6.57], [-8.27, -8.58, 9.27], [-8.27, -6.68, 11.91], [-10.06, -7.85, 14.48], [-9.57, -6.77, 17.12], [-18.19, -4.71, 6.57], [-16.53, -5.7, 9.27], [-16.54, -3.79, 11.91], [-18.27, -4.73, 14.52], [-18.3, -5.17, 17.44], [-9.47, -6.07, 34.39], [-11.84, -5.31, 34.38], [-2.3, -1.12, 34.23], [-11.23, -7.44, 33.27], [-8.82, -8.34, 33.23], [-11.87, -5.2, 31.92], [-9.32, -6.58, 31.67], [-2.5, -0.41, 31.43], [-9.85, -4.76, 30.23], [-11.39, -6.89, 30.19], [-11.71, 1.72, 28.95], [-2.51, -0.36, 28.92], [-9.19, -7.06, 28.89], [-9.84, -4.81, 27.66], [-11.37, -6.93, 27.59], [-2.53, -0.32, 26.35], [-11.89, -5.13, 26.13], [-9.35, -6.48, 25.91], [-8.78, -8.52, 24.68], [-2.04, -2.0, 24.61], [-2.7, 0.27, 23.38], [-9.38, -6.43, 23.35], [-11.75, -5.62, 23.33], [-8.77, -8.52, 22.08], [-2.04, -2.02, 22.09], [-9.43, -6.35, 20.79], [-2.51, -0.35, 20.47], [-11.91, -5.08, 20.44], [-11.33, -7.07, 19.17], [-8.85, -8.14, 19.23], [-13.44, -7.22, 34.39], [-15.81, -6.46, 34.38], [-6.26, -2.27, 34.23], [-6.93, 0.05, 33.27], [-4.52, -0.85, 33.23], [-15.84, -6.35, 31.92], [-5.03, 0.91, 31.67], [-6.46, -1.57, 31.43], [-13.82, -5.91, 30.23], [-7.09, 0.6, 30.19], [-4.1, -2.31, 28.95], [-6.48, -1.52, 28.92], [-4.89, 0.43, 28.89], [-13.81, -5.96, 27.66], [-7.07, 0.56, 27.59], [-6.5, -1.48, 26.35], [-15.86, -6.28, 26.13], [-5.05, 1.01, 25.91], [-4.48, -1.02, 24.68], [-6.01, -3.15, 24.61], [-6.66, -0.89, 23.4], [-5.07, 1.06, 23.36], [-15.71, -6.78, 23.34], [-4.48, -1.02, 22.07], [-6.02, -3.19, 22.07], [-5.08, 1.17, 20.8], [-6.56, -1.42, 20.57], [-15.88, -6.23, 20.44], [-6.99, 0.46, 19.13], [-4.61, -0.66, 19.27], [-9.14, 0.27, 34.39], [-11.51, 1.03, 34.38], [-10.23, -3.42, 34.23], [-10.9, -1.1, 33.27], [-8.49, -2.0, 33.23], [-11.54, 1.14, 31.92], [-8.99, -0.24, 31.67], [-10.43, -2.72, 31.43], [-9.52, 1.58, 30.23], [-11.06, -0.55, 30.19], [-8.07, -3.46, 28.95], [-10.45, -2.67, 28.92], [-8.86, -0.72, 28.89], [-9.51, 1.53, 27.66], [-11.04, -0.59, 27.59], [-10.47, -2.63, 26.35], [-11.56, 1.21, 26.13], [-9.02, -0.14, 25.91], [-8.45, -2.18, 24.68], [-9.98, -4.3, 24.61], [-10.63, -2.04, 23.38], [-9.04, -0.09, 23.36], [-11.42, 0.71, 23.34], [-8.45, -2.19, 22.09], [-9.97, -4.33, 22.06], [-9.05, -0.0, 20.79], [-10.48, -2.6, 20.51], [-11.55, 1.26, 20.48], [-11.0, -0.68, 19.22], [-8.59, -1.76, 19.13], [-13.11, -0.88, 34.39], [-3.9, -3.01, 34.38], [-14.2, -4.58, 34.23], [-14.87, -2.25, 33.27], [-12.46, -3.16, 33.23], [-3.94, -2.89, 31.92], [-12.96, -1.4, 31.67], [-14.4, -3.87, 31.43], [-13.49, 0.43, 30.23], [-15.03, -1.7, 30.19], [-12.04, -4.62, 28.95], [-14.42, -3.82, 28.92], [-12.83, -1.87, 28.89], [-13.48, 0.38, 27.66], [-15.01, -1.74, 27.59], [-14.44, -3.78, 26.35], [-3.96, -2.82, 26.13], [-12.99, -1.3, 25.91], [-12.41, -3.33, 24.68], [-13.95, -5.46, 24.61], [-14.6, -3.19, 23.38], [-13.01, -1.25, 23.35], [-3.82, -3.32, 23.34], [-12.41, -3.33, 22.08], [-13.95, -5.48, 22.06], [-13.05, -1.13, 20.77], [-14.44, -3.76, 20.5], [-3.99, -2.8, 20.49], [-15.0, -1.85, 19.2], [-12.55, -2.88, 19.16], [-5.5, -4.92, 34.39], [-7.87, -4.16, 34.38], [-18.17, -5.73, 34.23], [-7.26, -6.29, 33.27], [-16.43, -4.31, 33.23], [-7.91, -4.05, 31.92], [-5.36, -5.43, 31.67], [-18.37, -5.02, 31.43], [-5.88, -3.61, 30.23], [-7.42, -5.74, 30.19], [-16.01, -5.77, 28.95], [-18.39, -4.98, 28.92], [-16.8, -3.03, 28.89], [-5.87, -3.65, 27.66], [-7.4, -5.78, 27.59], [-18.41, -4.93, 26.35], [-7.92, -3.98, 26.13], [-5.38, -5.33, 25.91], [-16.38, -4.48, 24.68], [-9.65, 2.04, 24.61], [-7.0, -7.23, 23.4], [-5.41, -5.28, 23.36], [-7.79, -4.48, 23.34], [-16.38, -4.48, 22.08], [-9.63, 2.01, 22.06], [-5.44, -5.19, 20.8], [-18.4, -4.85, 20.58], [-7.95, -3.94, 20.44], [-7.43, -5.92, 19.14], [-16.5, -4.04, 19.16]], "relaxed_positions_A": [[-14.88, -4.71, 6.57], [-13.23, -5.7, 9.27], [-13.23, -3.79, 11.91], [-15.04, -4.84, 14.61], [-15.33, -5.85, 17.59], [-13.23, -1.83, 6.57], [-11.57, -2.82, 9.27], [-11.57, -0.91, 11.91], [-13.16, -1.7, 14.49], [-14.23, -2.93, 16.97], [-11.57, 1.05, 6.57], [-9.92, 0.06, 9.27], [-9.92, 1.97, 11.91], [-11.62, 1.07, 14.64], [-12.14, 1.18, 17.63], [-11.57, -4.71, 6.57], [-9.92, -5.7, 9.27], [-9.92, -3.79, 11.91], [-11.75, -4.79, 14.54], [-11.97, -4.96, 17.58], [-9.92, -1.83, 6.57], [-8.27, -2.82, 9.27], [-8.27, -0.91, 11.91], [-9.86, -1.92, 14.44], [-10.92, -2.15, 17.12], [-8.27, 1.05, 6.57], [-6.61, 0.06, 9.27], [-14.88, -6.68, 11.91], [-8.35, 0.98, 14.65], [-9.13, 0.44, 17.52], [-8.27, -4.71, 6.57], [-6.61, -5.7, 9.27], [-6.61, -3.79, 11.91], [-8.41, -4.83, 14.6], [-8.52, -3.97, 17.58], [-6.61, -1.83, 6.57], [-4.96, -2.82, 9.27], [-4.96, -0.91, 11.91], [-6.7, -1.89, 14.54], [-6.42, -1.73, 17.48], [-4.96, 1.05, 6.57], [-3.31, 0.06, 9.27], [-11.57, -6.68, 11.91], [-5.08, 0.94, 14.42], [-4.82, 0.93, 17.26], [-4.96, -4.71, 6.57], [-14.88, -2.82, 9.27], [-14.88, -0.91, 11.91], [-5.12, -4.82, 14.57], [-5.57, -4.78, 17.52], [-3.31, -1.83, 6.57], [-13.23, 0.06, 9.27], [-1.65, -0.91, 11.91], [-3.45, -1.99, 14.68], [-3.38, -2.47, 17.67], [-9.92, -7.6, 6.57], [-8.27, -8.58, 9.27], [-8.27, -6.68, 11.91], [-10.12, -7.82, 14.5], [-9.56, -6.76, 17.16], [-18.19, -4.71, 6.57], [-16.53, -5.7, 9.27], [-16.54, -3.79, 11.91], [-18.33, -4.73, 14.53], [-18.3, -5.15, 17.47], [-9.48, -6.05, 34.45], [-11.84, -5.29, 34.44], [-2.3, -1.1, 34.28], [-11.23, -7.42, 33.32], [-8.83, -8.32, 33.28], [-11.88, -5.18, 31.97], [-9.33, -6.56, 31.73], [-2.5, -0.39, 31.49], [-9.86, -4.74, 30.28], [-11.39, -6.87, 30.25], [-11.71, 1.74, 29.01], [-2.52, -0.34, 28.98], [-9.19, -7.04, 28.95], [-9.84, -4.78, 27.72], [-11.38, -6.91, 27.64], [-2.54, -0.3, 26.41], [-11.9, -5.11, 26.19], [-9.35, -6.46, 25.97], [-8.78, -8.5, 24.74], [-2.05, -1.98, 24.66], [-2.7, 0.27, 23.41], [-9.38, -6.42, 23.4], [-11.76, -5.61, 23.38], [-8.77, -8.5, 22.12], [-2.03, -2.02, 22.12], [-9.43, -6.32, 20.78], [-2.51, -0.36, 20.49], [-11.91, -5.06, 20.46], [-11.33, -7.08, 19.2], [-8.85, -8.14, 19.26], [-13.45, -7.2, 34.45], [-15.81, -6.44, 34.44], [-6.27, -2.25, 34.28], [-6.93, 0.07, 33.32], [-4.53, -0.83, 33.28], [-15.85, -6.33, 31.97], [-5.03, 0.93, 31.73], [-6.47, -1.55, 31.49], [-13.82, -5.89, 30.28], [-7.09, 0.62, 30.25], [-4.11, -2.29, 29.01], [-6.48, -1.5, 28.98], [-4.89, 0.45, 28.95], [-13.81, -5.94, 27.72], [-7.08, 0.58, 27.64], [-6.51, -1.45, 26.41], [-15.87, -6.26, 26.19], [-5.05, 1.03, 25.97], [-4.48, -1.0, 24.74], [-6.01, -3.13, 24.66], [-6.67, -0.88, 23.44], [-5.07, 1.08, 23.4], [-15.72, -6.76, 23.39], [-4.49, -1.0, 22.11], [-6.02, -3.18, 22.1], [-5.08, 1.19, 20.79], [-6.55, -1.42, 20.58], [-15.88, -6.22, 20.45], [-6.99, 0.46, 19.16], [-4.6, -0.66, 19.29], [-9.15, 0.29, 34.45], [-11.51, 1.05, 34.44], [-10.24, -3.4, 34.28], [-10.9, -1.08, 33.32], [-8.49, -1.98, 33.28], [-11.55, 1.16, 31.97], [-9.0, -0.22, 31.73], [-10.44, -2.7, 31.49], [-9.52, 1.6, 30.28], [-11.06, -0.53, 30.25], [-8.08, -3.44, 29.01], [-10.45, -2.65, 28.98], [-8.86, -0.7, 28.95], [-9.51, 1.56, 27.72], [-11.05, -0.57, 27.64], [-10.47, -2.61, 26.41], [-11.57, 1.23, 26.19], [-9.02, -0.12, 25.97], [-8.45, -2.16, 24.74], [-9.98, -4.28, 24.66], [-10.63, -2.03, 23.42], [-9.04, -0.07, 23.4], [-11.42, 0.73, 23.39], [-8.45, -2.17, 22.13], [-9.97, -4.33, 22.08], [-9.05, 0.02, 20.78], [-10.48, -2.59, 20.54], [-11.55, 1.27, 20.5], [-10.99, -0.68, 19.24], [-8.58, -1.76, 19.14], [-13.11, -0.86, 34.45], [-3.91, -2.98, 34.44], [-14.2, -4.56, 34.28], [-14.87, -2.23, 33.32], [-12.46, -3.14, 33.28], [-3.94, -2.87, 31.97], [-12.97, -1.38, 31.73], [-14.41, -3.85, 31.49], [-13.49, 0.45, 30.28], [-15.03, -1.68, 30.25], [-12.04, -4.6, 29.01], [-14.42, -3.8, 28.98], [-12.83, -1.85, 28.95], [-13.48, 0.4, 27.72], [-15.01, -1.72, 27.64], [-14.44, -3.76, 26.41], [-3.96, -2.8, 26.19], [-12.99, -1.28, 25.97], [-12.42, -3.31, 24.74], [-13.95, -5.44, 24.66], [-14.6, -3.18, 23.42], [-13.01, -1.23, 23.39], [-3.82, -3.3, 23.39], [-12.41, -3.32, 22.12], [-13.94, -5.47, 22.09], [-13.05, -1.1, 20.76], [-14.43, -3.74, 20.52], [-3.99, -2.78, 20.5], [-15.0, -1.84, 19.23], [-12.54, -2.87, 19.18], [-5.51, -4.9, 34.45], [-7.88, -4.14, 34.44], [-18.17, -5.71, 34.28], [-7.26, -6.27, 33.32], [-16.43, -4.29, 33.28], [-7.91, -4.03, 31.97], [-5.36, -5.41, 31.73], [-18.37, -5.0, 31.49], [-5.89, -3.59, 30.28], [-7.42, -5.72, 30.25], [-16.01, -5.75, 29.01], [-18.39, -4.96, 28.98], [-16.8, -3.0, 28.95], [-5.87, -3.63, 27.72], [-7.41, -5.76, 27.64], [-18.41, -4.91, 26.41], [-7.93, -3.96, 26.19], [-5.38, -5.31, 25.97], [-16.39, -4.46, 24.74], [-9.65, 2.06, 24.66], [-6.99, -7.22, 23.44], [-5.41, -5.26, 23.41], [-7.79, -4.46, 23.39], [-16.38, -4.46, 22.12], [-9.62, 2.01, 22.09], [-5.43, -5.16, 20.79], [-18.4, -4.85, 20.59], [-7.95, -3.92, 20.46], [-7.41, -5.91, 19.16], [-16.5, -4.03, 19.17]], "largest_force_eV_per_A": 0.02}, "notes_on_the_results": {"warnings": ["The joined cell has rearranged, moving an atom of In in In by 2.8 Å, and another search could end elsewhere.", "The calculated cell of In differs in shape from its measured one by over 5%, so the fit and the strains may not be the real crystal's."]}, "run_times": ["structure search with the learned potential PET-MAD and D3 (215 atoms): 546 s on 16 vCPUs (AMD EPYC).", "r²SCAN+rVV10 relaxation of a slab in our DFT code, 7 runs (65 to 215 atoms): 30 to 797 s each on 16 vCPUs (AMD EPYC, Intel Xeon).", "r²SCAN+rVV10 single point of a slab in our DFT code, 3 runs (215 atoms): 427 to 524 s each on 60 vCPUs (Intel Xeon).", "r²SCAN+rVV10 single point of a slab in our DFT code, 4 runs (65 to 150 atoms): 87 to 368 s each on 16 vCPUs (AMD EPYC, Intel Xeon)."]}